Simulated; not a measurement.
{"film": "amorphous In–W oxide (In:W = 5:1)", "defect": "an oxygen vacancy", "series": "Oxygen vacancies in amorphous In–W oxide (In:W = 5:1), from site to site", "method": "Plane-wave PAW DFT in our DFT code, at the one k-point (¼, ¼, ¼) and at the film's own fixed lattice. r²SCAN found the structures, with the middle of a smooth cutoff at 330 eV in the searches and then at 540 eV. HSE06, DD-PBE0 and HISS are single points at those structures, at 510 eV. DD-PBE0 has 1/ε∞ = 0.258 of exact exchange, by the film's calculated ε∞, and HISS is a double range-separated hybrid. An even number of electrons was relaxed without spin, and then tested for a lower magnetic state in r²SCAN, but in the hybrids' single points only at saddles with a narrow gap, and where W has about a fifth or more of r²SCAN's highest filled level. \"HSE06, relaxed\" is no single point, but has each structure converged again in HSE06. At each charge DFT relaxed starting structures about the site, and for a full shell that stayed there a learned potential proposed more. The lowest form at the site was taken, which needn't be the lowest in the cell. Where hops were searched, it then settled, step by step, into any lower minimum that it reaches with its electrons kept, either over less than 0.2 eV or, if that minimum is no hop away, by a way no higher than its lowest hop. Values are for the settled form unless they say otherwise. No search was made for single electrons on one or two W ions, which r²SCAN may not hold. A vacancy lies at that O site of the perfect film which is left over when all O are matched to those by the least movement, so it can move while trapped electrons stay on some of the same metals. An ionised one often settles at another site, and its main level then includes that move. Annealing, which wasn't done, would let an ionised one find lower sites and the glass close up further about it, and so raise its levels. Where no other start held two electrons, some moved metals or an O by 1 to 3 Å to make room for them, and how fast such a form arises is unknown. A formation energy has the Fermi level at the conduction edge, counts O from ½O₂ and H from ½H₂ at rest, and has Kumagai and Oba's correction for a charge's images. A level (q/q′) is the Fermi level at which those charges tie. Levels are counted from the same method's conduction edge in the perfect cell, with its atoms at rest, so a negative one is in the gap and a positive one in the band. That edge is at Γ, from a 2×2×2 mesh. Electrons that spread over more than a quarter of the atoms are the band's, and give no value. Atoms' shares and charges, lengths and harmonic wavenumbers are r²SCAN's. A free energy adds the ideal gas and three modes for each atom that comes or goes, and no other change in the film's vibrations or edges. To see whether the glass itself had relaxed, each full shell's form was undone, with any missing O put back in the best of up to 25 holes. A form one hop away wasn't, and may include such a gain. It's the end of one of the lowest few hops, and others may end lower. A metal counts as bonded to O and to H within 2.65 and 2.45 Å for In and 2.55 and 2.25 Å for W. A bond to O is broken or made if it passes that by 0.15 Å on both sides. Coordinates are in Å from the O, the vacant site, the H or the middle of two H.", "film's_making": "The film is modelled by 6 cubic and periodic cells of 165 atoms, with no surface and no hydrogen of their own. They're fully oxidised (In at +3, W at +6), so no cation dopes them, and they have no carriers. A learned potential cooled each from a melt, at 30 K/ps from 1,900 to 700 K, at no pressure. Its cations began mixed at random, and cells so small can't show whether they would separate. r²SCAN relaxed the cells to zero pressure, though a cube keeps a shear stress, mostly of 1 to 2 GPa, and aged them: it put a vacancy (neutral, and +2) or a proton at each O, or a hydride beside each metal atom, relaxed, undid that and relaxed again, and kept forms that were over 0.04 eV lower with no O–O or metal–metal bond. A wider search can still find lower ones. A sputtered or ALD film isn't made so, and its structure may differ.", "known_errors": "A random sample of defects was repeated, across some tens of amorphous oxides of In or Sn with various other cations. At the same structures, 34 r²SCAN levels differed in VASP by 0.03 eV, and 70 formation energies by 0.05 (root mean squares; 2 and 4% of the gap). From each method's conduction edge, 136 levels lay on average 0.53 eV higher in r²SCAN than in the RPA with G₀W₀'s edge, and 0.38 higher in HSE06 (20 and 14% of G₀W₀'s gap). DD-PBE0's and HISS's differed from the RPA's by 2 and 4% of it (root mean squares), though their gaps are 19 and 23% wider. None of those was a one-electron level, or that of a hydroxyl's own search. The following tests are of the same methods in amorphous In–Ga–Zn oxides, and not in this film. At 34 sites r²SCAN's search was repeated with twice the effort and another seed. Of their 60 forms, 49 kept their energy within 0.05 eV. Seven came out lower, by up to 0.4 eV (about 30% of r²SCAN's gap), and four higher, by up to 0.75. Forms in five compositions were relaxed again in cells eight times as large, in r²SCAN at the lower cutoff and with no new search. Some bare vacancies then gave their electrons to the band, and fell by 0.4 to 1.5 eV (30% of r²SCAN's gap or more), so the small cell can hold forms that a film wouldn't. They were all three neutral ones whose filled level lay within 0.3 eV of the conduction edge, three of 13 from there to 0.7, and seven of nine at +1 within 0.6, but none of 13 deeper forms. With electrons kept at the defect, 39 levels moved by 0.05 eV (root mean square; 4% of that gap), and 81 formation energies by 0.06, but 20 others, in which more than five atoms move over 0.5 Å, by 0.18 (15%). Where the ionised vacancy barely stays at its site, how far it settles depends on the search. ", "lab_check": "Nothing that this method gives for defects in this film has been checked against measurements. Against six measured amorphous oxides with Sn or Mg, HSE06's gaps were on average 31% too narrow, and HISS's and DD-PBE0's 12 and 15% off (root mean squares). What follows is of the same method in oxides of In, Ga and Zn alone. We found no measured thermodynamic level or formation energy of this defect in an amorphous film, so those and their trends with composition are unchecked. In crystalline ZnO, each method makes the vacancy deep, with no stable +1 charge, as is observed. Its filled level's depth there was 32% (1.0 eV) less than its absorption peak's energy in HSE06, which misses our bar of 0.8 eV, and 9 to 11% less in DD-PBE0 and HISS. With no bar set, 53 neutral vacancies' filled levels in amorphous InGaZnO₄ were compared with the mean optical depths of states in two sorts of transistor, which were put down to vacancies only by comparison with DFT. On average HSE06's were 17 and 31% too shallow, DD-PBE0's 36 and 13% too deep, and HISS's within 15%. HSE06's gap of amorphous InGaZnO₄ is 21% under measured ones, and DD-PBE0's and HISS's are 8 to 9% over.", "cell": {"atoms": "In50 W10 O105", "side_Å": 13.28, "film's_density_g/cm³": 6.73}, "site": "cell 2, site 160 (In3), an O that was chosen at random, apart from its cell's others", "that_O_in_the_perfect_film": {"its_metals_(and_how_many_O_each_has)": "In at 2.04 Å (5 O), In at 2.07 Å (5 O), In at 2.11 Å (6 O)", "Bader_charge_e": -1.27, "electron's_potential_energy_over_the_mean_at_O_eV": -0.08, "atoms_within_3.5_Å_xyz": "O 0.00 0.00 0.00; In -1.15 1.63 0.47; In 0.16 -0.36 -2.03; In 0.47 -1.54 1.35; O -1.47 -1.84 -1.75; O 2.28 -1.95 -0.21; O -0.82 -0.82 2.90; O 1.89 0.93 -2.44; O 2.03 -0.55 2.46; O -0.71 -3.12 0.49; O -2.90 0.95 1.45; O -0.73 2.20 2.50; O -0.86 1.02 -3.18"}, "cell's_gap_eV": {"r²SCAN": 1.9, "HSE06": 2.92, "DD-PBE0": 3.71, "HISS": 3.85, "HSE06, relaxed": 2.99}, "calculated_static_permittivity_in_the_correction": 15.1, "charges": [{"charge": "+2", "starting_structures": "22, of which 22 went to another place or bonding", "has_settled_at_another_O_site": {"its_metals_(and_how_many_O_each_has)": "In at 2.08 Å (5 O), In at 2.13 Å (5 O), In at 2.13 Å (6 O)", "Bader_charge_e": -1.29, "electron's_potential_energy_over_the_mean_at_O_eV": 0.78}, "from_the_chosen_site_Å": 5.46, "film's_change": {"furthest_move": "O by 3.58 Å", "move_over_0.5_Å": "6 O and 3 In", "bonds_broken": "6 In–O", "bonds_made": "5 In–O"}, "atoms_within_3.5_Å_xyz": "O 0.80 1.80 -0.59; In -0.32 -2.29 -0.10; O -1.60 -1.38 1.27; O 0.81 -1.64 -1.68; In 1.63 0.32 -1.85; O 1.38 -2.32 1.12; O -2.49 1.90 0.06; O 1.68 1.82 2.03; O -1.75 1.30 -2.47; In -1.89 0.08 2.72; In -1.12 2.92 -1.14; O 3.26 -0.16 -0.65; W 1.57 2.93 0.66; O 0.06 0.18 3.39", "formation_energy_eV": {"r²SCAN": 2.99, "HSE06": 3.14, "DD-PBE0": 3.87, "HISS": 4.13}, "of_which_the_images'_correction_in_r²SCAN_eV": 0.33}, {"charge": "+1", "starting_structures": "3, of which 1 gave electrons to the conduction band", "trapped_electrons": {"of_the_highest_filled_level": "In with 4 O has 24% (and gains 0.41 e), In with 5 O has 14% (and gains 0.23 e)", "closest_of_those_metals": "In–In at 3.30 Å, against 3.44 in the perfect film"}, "film's_change": {"furthest_move": "O by 1.23 Å", "move_over_0.5_Å": "1 O", "bonds_broken": "2 In–O", "bonds_made": "1 In–O"}, "trapped_electrons'_Kohn–Sham_level_eV": {"r²SCAN": -1.35, "HSE06": -1.89, "DD-PBE0": -2.63, "HISS": -2.45, "HSE06, relaxed": -1.83}, "formation_energy_eV": {"r²SCAN": 4.5, "HSE06": 4.58, "DD-PBE0": 4.98, "HISS": 5.45, "HSE06, relaxed": 4.61}, "of_which_the_images'_correction_in_r²SCAN_eV": 0.09}, {"charge": "0", "starting_structures": "28, of which 6 gave electrons to the conduction band", "trapped_electrons": {"of_the_highest_filled_level": "In with 4 O has 20% (and gains 0.63 e), In with 4 O has 16% (and gains 0.49 e)", "closest_of_those_metals": "In–In at 2.91 Å, against 3.44 in the perfect film"}, "film's_change": {"furthest_move": "O by 0.82 Å", "move_over_0.5_Å": "1 O", "bonds_broken": "1 In–O", "bonds_made": "1 In–O"}, "atoms_within_3.5_Å_xyz": "In -0.97 1.33 0.52; In 0.14 -0.09 -1.77; In 0.61 -1.72 1.27; O -0.73 -0.44 2.18; O -1.46 -1.83 -1.61; O 2.25 -1.96 -0.15; O 2.08 -0.62 2.42; O 1.91 1.03 -2.48; O -0.72 -3.23 0.57; O -2.90 0.99 1.39; O -0.85 3.32 -0.26; O -0.73 2.30 2.46; O 1.39 -1.66 -2.71; O -0.86 1.06 -3.22", "trapped_electrons'_Kohn–Sham_level_eV": {"r²SCAN": -1.52, "HSE06": -2.13, "DD-PBE0": -2.87, "HISS": -2.68, "HSE06, relaxed": -2.21}, "formation_energy_eV": {"r²SCAN": 3.42, "HSE06": 3.25, "DD-PBE0": 3.28, "HISS": 3.73, "HSE06, relaxed": 3.23}, "a_lower_form_one_hop_away": {"hop": "the vacancy moves", "barrier_in_r²SCAN_eV": 1.54, "formation_energy_eV": {"r²SCAN": 3.23, "HSE06": 3.03, "DD-PBE0": 3.06, "HISS": 3.41, "HSE06, relaxed": 3.02}}}], "level_(+2/0)_from_the_conduction_edge_eV": {"r²SCAN": 0.22, "HSE06": 0.05, "DD-PBE0": -0.3, "HISS": -0.2}, "that_level_with_the_lower_forms_one_hop_away_eV": {"r²SCAN": 0.12, "HSE06": -0.05, "DD-PBE0": -0.41, "HISS": -0.36}, "stable_charge_at_the_conduction_edge,_before_any_hop": {"r²SCAN": "+2", "HSE06": "+2", "DD-PBE0": "0", "HISS": "0"}, "those_methods_agree_on_it": false, "levels_with_every_charge_at_the_chosen_site_eV": {"(+1/0)": {"r²SCAN": -1.07, "HSE06": -1.34, "DD-PBE0": -1.7, "HISS": -1.72, "HSE06, relaxed": -1.39}}, "notes": ["At charge +2, relaxing in HSE06 led to another structure, with a move of 0.6 Å, so that has no value.", "In HSE06, the other charge is the stable one after that hop."], "note_on_the_runs": "A run of rough relaxations has up to four, with the time of all and the steps of the longest.", "run_times": ["rough r²SCAN relaxations of a search, in our DFT code, 26 runs (164 to 165 atoms): 103 to 1,589 s each on 4 vCPUs (AMD EPYC, Intel Xeon).", "relaxations with a learned potential, and not DFT (164 atoms): 8 s on one shared H100.", "r²SCAN relaxation and single point, in our DFT code, 4 runs (164 to 165 atoms): 269 to 1,973 s each on 8 vCPUs (AMD EPYC, Intel Xeon).", "single points in HSE06, DD-PBE0, HISS, with the search for lower states, in our DFT code, 4 runs (164 to 165 atoms): 47 to 166 s each on one H100.", "HSE06 relaxation and single point, in our DFT code, 4 runs (164 to 165 atoms): 25 to 71 s each on one H100.", "the molecule O₂ in each method, in our DFT code (2 atoms): 322 s on 8 vCPUs (Intel Xeon).", "r²SCAN force constants by finite differences, in our DFT code (165 atoms): 242 s on 8 vCPUs (AMD EPYC).", "single points in r²SCAN, HSE06, DD-PBE0, HISS, with the search for lower states, in our DFT code (165 atoms): 144 s on one H100.", "single points in HSE06, with the search for lower states, in our DFT code (165 atoms): 43 s on one H100."]}